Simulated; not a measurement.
{"formula": "YTa2N4", "space_group": "Cmcm", "property": "plasma frequency and Fermi velocity", "method": {"name": "r²SCAN", "program": "The DFT code and BoltzTraP2 26.3.1", "known_error": "In our tests on 28 metals, its plasma frequencies missed the measured ones by 13% in the median and were mostly too high, most of all in the magnets Fe and FeSn, at 1.7 and 2.6 times the measured."}, "notes": ["BoltzTraP2 interpolated the bands from 258 irreducible k-points. The sums over the Fermi surface are at 300 K, without spin–orbit coupling. The plasma frequency is Drude's, unscreened. All electrons are taken to have one mean free path λ, which isn't calculated. Correlations that make electrons heavier are left out."], "structure": {"cell": {"a": 3.115, "b": 10.164, "c": 10.323}, "sites": [["Y", "4c", 0, 0.1166, 0.25], ["Ta", "8f", 0, 0.3711, 0.068], ["N", "4a", 0, 0, 0], ["N", "4c", 0, 0.4437, 0.25], ["N", "8f", 0, 0.2681, 0.6119]], "relaxed_in": "r²SCAN", "starting_structure": "a calculated one from the Open Quantum Materials Database"}, "values": {"plasma_frequency_eV": 2.83, "rms_fermi_velocity_1e5_m_per_s": 4.59, "resistivity_times_mean_free_path_1e-16_ohm_m2": 34.2, "lowest_plasma_frequency_eV": 1.4, "highest_plasma_frequency_eV": 4.41, "resistivity_times_mean_free_path_along_best_axis_1e-16_ohm_m2": 16.4, "resistivity_times_mean_free_path_along_worst_axis_1e-16_ohm_m2": 97.3}, "ground_state": {"method": "r²SCAN", "program": "dft", "energy_above_hull_meV_per_atom": 0, "magnetic_order": "none"}, "notes_on_the_results": {"notes": ["The plasma frequency is 4.41 eV along a, 1.59 along b and 1.40 along c, with a root mean square of 2.83.", "The resistivity times λ is 16.4 × 10⁻¹⁶ Ω m² along a, 61.4 along c and 97.3 along b, with a harmonic mean of 34.2."]}, "run_times": {"this_property": ["r²SCAN single point with band energies, 3 runs (14 atoms, 324 k-points): from 7 s (bands at 96 k-points) to 12 s (bands at 320 k-points) on 16 vCPUs (AMD EPYC), summing to 29 s.", "BoltzTraP2, band interpolation and Boltzmann transport, 2 runs (14 atoms, 3 bands): 3 s (96 irreducible k-points) and 3 s (258 irreducible k-points) on 4 vCPUs (AMD EPYC).", "Together these used 8.1 vCPU-minutes."]}}